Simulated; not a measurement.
{"formula": "Ce2TiReN6", "space_group": "P2_1/c", "property": "plasma frequency and Fermi velocity", "method": {"name": "r²SCAN", "program": "The DFT code and BoltzTraP2 26.3.1", "known_error": "In our tests on 28 metals, its plasma frequencies missed the measured ones by 13% in the median and were mostly too high, most of all in the magnets Fe and FeSn, at 1.7 and 2.6 times the measured."}, "notes": ["BoltzTraP2 interpolated the bands from 248 irreducible k-points. The sums over the Fermi surface are at 300 K, without spin–orbit coupling. The plasma frequency is Drude's, unscreened. All electrons are taken to have one mean free path λ, which isn't calculated. Correlations that make electrons heavier are left out.", "Where Ce's 4f states lie at the Fermi level, their correlation can make the real velocity and plasma frequency far lower.", "The remaining notes are on the crystal's structure and ground state.", "r²SCAN leaves the 4f electron of trivalent Ce at the Fermi level, which can make an insulator a metal. A partly filled 4f shell has several states in r²SCAN, and a calculation can end in one that is up to 0.1 eV per atom above the lowest."], "structure": {"cell": {"a": 5.47, "b": 5.571, "c": 9.499, "beta": 125.05}, "sites": [["Ce", "4e", 0.2543, 0.0489, 0.7491], ["Ti", "2a", 0, 0, 0], ["Re", "2d", 0.5, 0, 0.5], ["N", "4e", 0.1712, 0.0196, 0.2529], ["N", "4e", 0.2449, 0.6959, 0.0418], ["N", "4e", 0.3481, 0.2036, 0.0438]], "relaxed_in": "r²SCAN", "starting_structure": "a calculated one from the Alexandria database"}, "values": {"plasma_frequency_eV": 2.57, "rms_fermi_velocity_1e5_m_per_s": 2.84, "resistivity_times_mean_free_path_1e-16_ohm_m2": 22.7, "lowest_plasma_frequency_eV": 2.3, "highest_plasma_frequency_eV": 2.79, "resistivity_times_mean_free_path_along_best_axis_1e-16_ohm_m2": 20.4, "resistivity_times_mean_free_path_along_worst_axis_1e-16_ohm_m2": 26.9}, "ground_state": {"method": "r²SCAN", "program": "dft", "energy_above_hull_meV_per_atom": 55, "magnetic_order": "none"}, "notes_on_the_results": {"notes": ["The plasma frequency is 2.79 eV at 4° from c, 2.61 along b and 2.30 at 4° from the normal to the bc plane, with a root mean square of 2.57. On their own k-mesh, these sums have 0.37 states per eV and atom at the Fermi level.", "The resistivity times λ is 20.4 × 10⁻¹⁶ Ω m² at 13° from c, 21.7 along b and 26.9 at 13° from the normal to the bc plane, with a harmonic mean of 22.7."]}, "run_times": {"this_property": ["r²SCAN single point with band energies, 3 runs (20 atoms, 200 k-points): from 32 s (bands at 92 k-points) to 40 s (bands at 320 k-points) on 16 vCPUs (Intel Xeon), summing to 1.8 min.", "BoltzTraP2, band interpolation and Boltzmann transport, 2 runs (20 atoms, 10 bands): 3 s (248 irreducible k-points) and 5 s (92 irreducible k-points) on 4 vCPUs (AMD EPYC).", "Together these used 29 vCPU-minutes."]}}